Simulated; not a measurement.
{"formula": "NaYbAsS4", "space_group": "Ama2", "property": "electric field gradients and quadrupole couplings", "method": {"name": "r²SCAN", "program": "dft", "known_error": "In our tests on 74 crystals, 83 quadrupole couplings of various elements lay typically 10% from the measured ones, and within 25% four times in five, though small ones can be far off."}, "notes": ["The gradients are for atoms at rest. Vzz is the tensor's principal value of largest size. A coupling is the size of eQVzz/h, for the isotope's tabulated quadrupole moment Q (Stone, IAEA, INDC(NDS)-0833, 2021). A site's number counts its element's sites in the structure's order.", "Spin–orbit coupling is left out, which can move the gradients at and beside Yb. In our tests it moved some heavy elements' by next to nothing, and Bi's in Bi₂Se₃ by over half.", "The remaining notes are on the crystal's structure and ground state.", "r²SCAN binds trivalent Yb too weakly, by about 0.6 eV for each Yb atom beyond its usual error, and divalent YbCl₂ by 0.4, in our tests against measurement.", "r²SCAN puts ytterbium's filled 4f states too high, so the real gap may be much wider than r²SCAN's."], "structure": {"cell": {"a": 9.519, "b": 9.735, "c": 6.87}, "sites": [["Na", "4b", 0.25, 0.1855, 0], ["Yb", "4a", 0, 0, 0.4423], ["As", "4b", 0.25, 0.2784, 0.4819], ["S", "4b", 0.25, 0.0766, 0.6303], ["S", "4b", 0.25, 0.4349, 0.7185], ["S", "8c", 0.0604, 0.2781, 0.302]], "relaxed_in": "r²SCAN", "starting_structure": "a guess, made by putting other elements into another crystal's structure, and relaxing or resizing it with learned potentials"}, "values": {"sites": {"Na": {"Vzz_1e21_V_per_m2": -0.77, "asymmetry": 0.11, "isotope": "23Na", "quadrupole_coupling_size_MHz": 1.94, "highest_NQR_line_MHz": 0.97}, "Yb": {"Vzz_1e21_V_per_m2": null}, "As": {"Vzz_1e21_V_per_m2": 2.57, "asymmetry": 0.4, "Vzz_axis": "towards a neighbouring S", "isotope": "75As", "quadrupole_coupling_size_MHz": 19.3, "highest_NQR_line_MHz": 9.92}, "S1": {"Vzz_1e21_V_per_m2": 19.8, "asymmetry": 0.04, "isotope": "33S", "quadrupole_coupling_size_MHz": 33.3, "highest_NQR_line_MHz": 16.6}, "S2": {"Vzz_1e21_V_per_m2": 20.4, "asymmetry": 0.06, "isotope": "33S", "quadrupole_coupling_size_MHz": 34.2, "highest_NQR_line_MHz": 17.1}, "S3": {"Vzz_1e21_V_per_m2": 21.2, "asymmetry": 0.18, "isotope": "33S", "quadrupole_coupling_size_MHz": 35.6, "highest_NQR_line_MHz": 17.9}}}, "ground_state": {"method": "r²SCAN", "program": "dft", "energy_above_hull_meV_per_atom": 91, "magnetic_order": "none"}, "notes_on_the_results": {"notes": ["In 10²¹ V/m², Vzz comes out as −11.7 (asymmetry 0.39) at Yb. That isn't given as a value, since the f shell may be partly filled, and this calculation can't be relied on for which of its orbitals are filled.", "By Löwdin's projections, As's p orbital along the axis of Vzz holds 0.90 electrons, and the two across it 0.91 each on average. These counts move charge from anions to cations, so they compare only between sites with like neighbours, and to about 0.03 electron. In our tests an imbalance of under 0.2 electron followed the gradient poorly.", "The remaining notes are on the crystal's structure and ground state.", "Spin–orbit coupling takes the ground state's density of states at the Fermi level from 0.00 to 1.63 per eV per atom."]}, "run_times": {"this_property": ["r²SCAN single point with electric field gradients, 2 runs (14 atoms): 35 s (288 k-points) and 61 s (720 k-points) on 16 vCPUs (Intel Xeon).", "r²SCAN single point (14 atoms, 288 k-points): 37 s on 16 vCPUs (Intel Xeon).", "Together these used 35 vCPU-minutes."]}}